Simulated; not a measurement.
{"property": "migration barrier, by several methods", "host": "CdTe", "host_structure": "zinc-blende", "defect": "interstitial Al", "charge": 1, "unpaired_electrons": 0, "definition": "The highest point of the lowest path that was found on which the guest can travel without end in at least one direction, counted from the defect's lowest form (a form is a relaxed local minimum), at a fixed charge and spin. As for diffusion in equilibrium, the path needn't pass through that form, though a guest that starts there has to get out of it first. The guest may take a host atom's site while that atom stays beside it (within 3.3 Å for the lowest form, unless the path has a lower one, and about 4.7 Å on the way, or 0.3 Å more in the larger cell). It leaves out the energy to form the defect, and any trapping at others. That path is r²SCAN's, for travel in all three dimensions. A rough first look in r²SCAN tried the charges +3 and +1. This one was taken as the lowest of those over part of the gap. It needn't be the stable one at a given Fermi level.", "in_every_method": "The structures are r²SCAN's, in fixed supercells on the host's r²SCAN lattice, and the other methods' values are at those. A method shares the doubts of those that it builds on. There is no zero-point, thermal or spin–orbit term, and the two functionals have no added dispersion term. The values are for supercells with no spin polarisation, and a state with opposite moments on two parts of the defect can be lower. A charged cell has a uniform background, and no correction, which would nearly cancel in a barrier.", "check_against_measurements": "Only the two functionals were set against measurements of anything like this defect. The search can miss a lower form or path, which no later method would mend, and a measured barrier can include trapping or be along a harder direction.", "methods": [{"method": "r²SCAN", "program": "dft", "how": "Plane-wave PAW DFT, on the host's r²SCAN lattice, with the supercell fixed and all atoms free. Forms were relaxed from many starts and joined by climbing-image elastic bands, in r²SCAN at 420 eV, in 64 sites with 2×2×2 k-points. The search then went on from its low forms and hops in 128 sites with one mean-value k-point. In all it took 76 relaxations and 45 bands in r²SCAN. r²SCAN's barrier is from single points on the deciding structures, at 520 eV with 2×2×2 k-points. Those runs were made earlier, and aren't among the times below.", "known_error": "It missed 10 loosely measured barriers of interstitials, most in nitrides, by 0.43 eV on average (at worst 1.15 too low).", "barrier_eV": 0.58}, {"method": "HSE06", "program": "dft", "how": "r²SCAN's value, plus the change from r²SCAN to HSE06 in self-consistent single points, in 64 sites at 520 eV with 2×2×2 k-points.", "known_error": "With its own structures it did about as well as r²SCAN on those.", "doubts": ["Some of these results are doubtful; see the notes after them."], "barrier_eV": 0.43, "notes_on_the_results": {"doubts": ["In earlier runs, with structures that HSE06 relaxed itself, its barrier was 0.68 eV, so r²SCAN's may not suit this or the later methods."]}}, {"method": "RPA+ on r²SCAN's orbitals", "program": "dft", "how": "r²SCAN's value, plus the change from r²SCAN to exact exchange with random-phase correlation and a local short-range correction, evaluated once on r²SCAN's orbitals. That is for the whole cell of 64 sites at 500 eV, without the cores' correlation, at the one k-point (½, ½, 0).", "known_error": "It wasn't checked on this sort of defect, and was no nearer than r²SCAN to other guests' measured barriers. Another k-point moved its change by up to 0.24 eV in a test with a small gap, and by 0.03 or less in four others.", "barrier_eV": 0.44, "each_run_with_its_scf": ["57.7 minutes on 32 vCPUs, with 42 GiB", "66.6 minutes on 32 vCPUs, with 42 GiB"]}, {"method": "RPA+ on HSE06's orbitals", "program": "dft", "how": "HSE06's value, plus the change from HSE06 to exact exchange with random-phase correlation and a local short-range correction, evaluated once on HSE06's orbitals. That is for the whole cell of 64 sites at 500 eV, without the cores' correlation, at the one k-point (½, ½, 0).", "known_error": "It wasn't checked on this sort of defect, and was no nearer than r²SCAN to other guests' measured barriers. Other k-points moved its change by up to 0.05 eV in five hops in Si and Ge.", "barrier_eV": 0.42, "each_run_with_its_scf": ["88.1 minutes on 60 vCPUs, with 51 GiB", "94.5 minutes on 60 vCPUs, with 51 GiB"]}, {"method": "CCSD(T) embedded in RPA+", "program": "dft", "how": "The value in RPA+ on HSE06's orbitals, plus the change when coupled cluster with singles, doubles and perturbative triples replaces it for a region around the defect, in the same cell and at the same k-point. It keeps about 8 to 11 virtual natural orbitals for each occupied one, with an MP2 correction for more. The rest of the crystal stays in RPA+.", "known_error": "It wasn't checked on this sort of defect, and was no nearer than r²SCAN to other guests' measured barriers. A larger region or more virtual orbitals moved it by up to 0.03 eV in five simple closed-shell hops.", "why_null": "It wasn't run, since a region of whole shells, with all the nearest neighbours of the atoms that change, would have over about 48 occupied orbitals, the limit that was set for these machines' memory.", "barrier_eV": null}], "structures": {"about": "r²SCAN's places in the smaller cell, in Å, of the atoms near the change, at the minimum and then at the saddle, where like atoms are paired by nearness. The saddle needn't lie beside the minimum, so the arrows needn't show a single hop, and an atom's periodic image may be nearer to the guest than the place that is shown.", "unit_cell_ang": [[6.557, 0.0, 0.0], [0.0, 6.557, 0.0], [0.0, 0.0, 6.557]], "supercell_ang": [[0.0, 0.0, 13.115], [13.115, 0.0, 0.0], [0.0, 13.115, 0.0]], "atoms": ["Al 0.00 0.00 0.00 → -0.68 -0.48 -2.09", "Cd -1.52 1.51 -1.52 → 0.53 0.04 0.16", "Te -1.30 -2.06 -1.30 → -2.13 -2.62 -2.09", "Te 2.06 1.29 -1.30 → 2.33 1.65 -1.32", "Te -1.30 1.29 2.06 → -1.29 1.33 1.91", "Te -1.32 1.32 -4.61 → -1.28 1.17 -4.32", "Te 1.66 -1.67 1.66 → 1.84 -1.87 1.79", "Cd -2.99 -3.67 0.36 → -3.08 -3.68 0.42", "Cd 0.36 -3.68 -2.98 → 0.31 -3.81 -3.15", "Cd -3.04 -0.54 -3.04 → -3.62 -0.32 -3.24", "Cd -3.04 3.04 0.54 → -2.93 2.99 0.31", "Cd 0.54 3.04 -3.04 → 0.46 3.07 -2.88", "Te -4.61 1.32 -1.32 → -4.67 1.36 -1.30", "Te -1.32 4.61 -1.32 → -1.32 4.63 -1.33"]}, "run_times": ["r²SCAN single point, in the DFT code, 2 runs (65 atoms): 60 s each on 16 vCPUs (AMD EPYC).", "HSE06 single point, in the DFT code, 2 runs (65 atoms): 410 to 414 s each on 16 vCPUs (AMD EPYC).", "RPA+ single point on r²SCAN's orbitals, in the DFT code, 2 runs (65 atoms): 3,461 to 4,000 s each on 32 vCPUs (AMD EPYC).", "RPA+ single point on HSE06's orbitals, in the DFT code, 2 runs (65 atoms): 5,287 to 5,673 s each on 60 vCPUs (Intel Xeon)."]}